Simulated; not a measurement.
{"formula": "RbCaMnCl5", "space_group": "C2/c", "property": "Bader charges", "method": {"name": "r²SCAN+U+rVV10 (U = 1.7 eV on Mn), with Bader's analysis of the density", "program": "our DFT code", "known_error": "In our tests on over 100 crystals, our DFT code's and VASP's mean charges of an element differed by 0.01 e in the median, and by about 0.3 e at most, in perchlorates, where our DFT code's match a calculation with all the electrons."}, "notes": ["A Bader charge is not an oxidation state: in a salt it's usually smaller, and in an alloy it also counts how the atoms share the space.", "Our own script averages the atoms' charges, and gives any maximum of the density on a bond between two like atoms of a non-metal or metalloid to those atoms.", "The remaining notes are on the crystal's structure and ground state.", "In our tests on five chlorides and bromides, the gap in r²SCAN with a U was up to 1.5 eV too narrow.", "r²SCAN+U+rVV10 can choose the wrong magnetic order, or give one to a crystal that really has none."], "caution": "The crystal's structure or ground state is in some doubt; see the notes after the results.", "structure": {"cell": {"a": 8.853, "b": 12.116, "c": 9.656, "beta": 111.88}, "sites": [["Rb", "4e", 0, 0.3462, 0.25], ["Ca", "4a", 0, 0, 0], ["Mn", "4e", 0, 0.684, 0.25], ["Cl", "4e", 0, 0.0844, 0.25], ["Cl", "8f", 0.116, 0.2062, 0.6126], ["Cl", "8f", 0.1817, 0.4305, 0.9409]], "relaxed_in": "r²SCAN+U+rVV10 (U = 1.7 eV on Mn)", "starting_structure": "a calculated one from the Alexandria database"}, "values": {"mean_charges_e": {"Rb": 0.88, "Ca": 1.6, "Mn": 1.42, "Cl": -0.78}, "mean_basin_volumes_Å3": {"Rb": 28.8, "Ca": 13.1, "Mn": 14.3, "Cl": 36.2}}, "ground_state": {"method": "r²SCAN+U+rVV10", "program": "our DFT code", "energy_above_hull_meV_per_atom": 55, "magnetic_order": "ferromagnetic", "kind_of_order_is_decided_in_this_method": false}, "notes_on_the_results": {"notes": ["The remaining notes are on the crystal's structure and ground state.", "The magnetic order is undecided, since the lowest states are too close to rank with confidence.", "The gap depends on the order: in r²SCAN+U+rVV10 and on the same k-points, another state, with opposed spins and no net moment, has a gap that is 0.25 eV wider."]}, "run_times": {"this_property": ["Our DFT code, r²SCAN+U+rVV10 single point with Bader charges (16 atoms, 96 k-points, spin-polarised): 27 s on 16 vCPUs (AMD EPYC)."]}}